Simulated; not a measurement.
{"material": "amorphous Ba₀.₉Ta₀.₁O₁.₁₅ on monolayer MoTe₂", "family": "amorphous insulators on monolayer channels", "design": {"channel": "MoTe2", "host": "Ba", "guest": "Ta", "share": 0.1, "nitrogen": 0}, "what": "one periodic stack of partly crystallised Ba₀.₉Ta₀.₁O₁.₁₅ and monolayer MoTe₂, with two interfaces", "formula": "Ba51Mo12Ta6H8O70Te24", "method": "A stack is periodic, with one perfect trigonal prismatic sheet of 12 formula units between the two faces of a film of the insulator. The film was melted and quenched alone by the learned potential PET-MAD, with every mass set to 25 u, and four hydrogens on each face, which extra anions balance (two H₂O in an oxide). Restraints kept it within 21 Å, the anions apart, and each hydrogen on an anion near its face. That potential, with D3's dispersion, laid the sheet on the film and set the stack's height. Then r²SCAN+rVV10 relaxed its atoms for up to about eight steps at Γ, and r²SCAN at one other k-point lined up the sheet and the film's middle by the potentials at their atoms. The insulator's edges are medians over 6 cells of the glass alone, which PET-MAD quenched and r²SCAN relaxed. They are from PBE0 with 1/ε∞ of exact exchange, in one snapshot of PET-MAD's zero-point and 300 K vibrations. The sheet is cut from the 2H crystal, as r²SCAN+rVV10 relaxes that. Its edges are the free sheet's in HSE06, each moved as spin–orbit coupling moves r²SCAN's. The code is our DFT code, but for the crystal, the spin–orbit shifts and the glass's ε∞, which are VASP's.", "check_against_measurements": {"summary": "This method failed its check, against 20 barriers for holes by photoemission on MoS₂ and WS₂ of one or more layers. A change of insulator was 1.31 eV off (root mean square), where 0.5 was allowed and predicting no change gives 1.28. The values were 1.0 eV off, and the worst, one each of TiO₂ and ZnO, 2.5 eV. Three changes of channel on silica were 0.95 eV off, against 0.57. Six conduction edges by internal photoemission were from 0.4 eV too low to 1.4 eV too high. These figures are from before hydrogen was tethered to the anions in the melt. The channel's gap, which the barrier for electrons subtracts, is unchecked, as are the density, the permittivity and the bonds.", "properties": {}}, "caveats": ["The barriers rest on the dipoles of the film's faces, which the potential and the assumed amount of hydrogen set, and the standard errors leave that out. The potential feels no long-range field, and nothing keeps a film unpolarised. So a stack's barriers are for the film's middle, between faces whose own can differ by 2 eV. An insulator that is grown on a sheet may meet it quite differently, and its screening of the sheet's gap isn't included.", "A stack has a gap if r²SCAN gives it over 0.3 eV at its one k-point. The others are averaged in, and the mean is unsound if they are the majority.", "By our own rule, a cell is partly crystallised if its cations' strongest Bragg peak is over half a perfect crystal's. Glassy ones have 0.15 to 0.4 of it, and some lie between.", "The hybrid's gaps of these glasses can miss those of real films by about 2 eV either way. Silica's is 9.9 eV against a measured 8.9 (Afanas'ev and Stesmans, 2000).", "The quick quench leaves defects in some films, such as molecules of water, or silicon with under four anions."], "this_stack": {"electron_barrier_ev": null, "hole_barrier_ev": null, "r2scan_gap_at_one_k_point_ev": 0.1}, "mean_of_all_stacks": {"electron_barrier_ev": null, "hole_barrier_ev": null, "percent_with_a_gap": 18.75}, "partly_crystallised": true, "strongest_bragg_peak_of_the_cations": 0.552, "closest_pair_across_without_hydrogen": {"atoms": "Te–O", "angstrom": 3.46}, "hydrogens_on_no_anion": 0, "oxygens_with_two_or_more_hydrogens": 0, "quench_ps": 15.6, "structure_from_learned_potential": {"lattice_angstrom": [[12.271, 0.0, 0.0], [-6.135, 10.627, 0.0], [0.0, 0.0, 28.822]], "sites_fractional": [["Mo", 0.1962, 0.6895, 0.0538], ["Te", 0.865, 0.3564, 0.9952], ["Te", 0.8653, 0.3569, 0.1172], ["Mo", 0.3636, 0.0223, 0.0544], ["Te", 0.0284, 0.6882, 0.9914], ["Te", 0.0319, 0.6914, 0.1165], ["Mo", 0.1954, 0.1901, 0.0536], ["Te", 0.8631, 0.8573, 0.992], ["Te", 0.8642, 0.8596, 0.1139], ["Mo", 0.3614, 0.5228, 0.0535], ["Te", 0.0304, 0.1911, 0.9907], ["Te", 0.0308, 0.1898, 0.117], ["Mo", 0.5312, 0.8584, 0.0534], ["Te", 0.1958, 0.5223, 0.9913], ["Te", 0.197, 0.5241, 0.1163], ["Mo", 0.5312, 0.3579, 0.0551], ["Te", 0.1979, 0.0233, 0.9918], ["Te", 0.1965, 0.0236, 0.1155], ["Mo", 0.6975, 0.6875, 0.0537], ["Te", 0.3647, 0.3565, 0.9916], ["Te", 0.3622, 0.3574, 0.1154], ["Mo", 0.8644, 0.0274, 0.0535], ["Te", 0.5298, 0.6893, 0.992], ["Te", 0.5312, 0.6903, 0.1145], ["Mo", 0.6963, 0.1884, 0.0557], ["Te", 0.3629, 0.8563, 0.9913], ["Te", 0.3638, 0.8548, 0.1155], ["Mo", 0.8633, 0.5251, 0.0553], ["Te", 0.5311, 0.1907, 0.9941], ["Te", 0.5288, 0.1887, 0.1173], ["Mo", 0.0309, 0.8559, 0.0536], ["Te", 0.6969, 0.521, 0.9916], ["Te", 0.697, 0.5236, 0.1175], ["Mo", 0.0334, 0.356, 0.0548], ["Te", 0.6967, 0.0254, 0.9913], ["Te", 0.6966, 0.0215, 0.1165], ["O", 0.8109, 0.7345, 0.825], ["O", 0.1716, 0.8452, 0.8373], ["Ba", 0.7781, 0.1023, 0.6737], ["O", 0.6238, 0.402, 0.3568], ["O", 0.0261, 0.1156, 0.2446], ["O", 0.0221, 0.272, 0.403], ["O", 0.7019, 0.4781, 0.7581], ["Ba", 0.1077, 0.6171, 0.8351], ["Ba", 0.1712, 0.6565, 0.7035], ["O", 0.1878, 0.1739, 0.8848], ["Ba", 0.9314, 0.8625, 0.4876], ["O", 0.7949, 0.8824, 0.2456], ["O", 0.8305, 0.7324, 0.7327], ["O", 0.0179, 0.6208, 0.3983], ["Ba", 0.9044, 0.5208, 0.4848], ["O", 0.8012, 0.178, 0.5693], ["Ba", 0.3234, 0.9719, 0.6394], ["Ba", 0.9311, 0.8836, 0.666], ["O", 0.7048, 0.2575, 0.6747], ["O", 0.3759, 0.4227, 0.7565], ["O", 0.7538, 0.6213, 0.475], ["Ba", 0.1413, 0.3074, 0.6986], ["O", 0.577, 0.0715, 0.3714], ["O", 0.097, 0.9317, 0.227], ["Ba", 0.6897, 0.9444, 0.5551], ["Ba", 0.1833, 0.8482, 0.4155], ["O", 0.2363, 0.2078, 0.3328], ["O", 0.373, 0.7842, 0.4355], ["Ba", 0.4252, 0.1466, 0.3471], ["Ba", 0.5411, 0.7089, 0.4491], ["Ba", 0.0356, 0.7359, 0.5866], ["Ba", 0.3, 0.9224, 0.2351], ["O", 0.1065, 0.1808, 0.5179], ["Ba", 0.9164, 0.224, 0.4885], ["Ba", 0.7877, 0.2724, 0.3664], ["Ba", 0.7575, 0.0754, 0.2481], ["O", 0.5799, 0.4108, 0.6419], ["Ta", 0.4954, 0.8174, 0.7367], ["O", 0.8605, 0.4869, 0.576], ["Ba", 0.4298, 0.8296, 0.3452], ["Ba", 0.0211, 0.9154, 0.8721], ["Ba", 0.4195, 0.7016, 0.6256], ["Ba", 0.1683, 0.5208, 0.4181], ["Ta", 0.4097, 0.3328, 0.6163], ["O", 0.2961, 0.4156, 0.2573], ["O", 0.7942, 0.9353, 0.8718], ["Ba", 0.2978, 0.7524, 0.5224], ["Ba", 0.2983, 0.4385, 0.5263], ["O", 0.5686, 0.8444, 0.2737], ["Ba", 0.7581, 0.3551, 0.8819], ["O", 0.5173, 0.1759, 0.8751], ["O", 0.3561, 0.1962, 0.658], ["Ba", 0.8732, 0.7369, 0.2222], ["O", 0.2492, 0.9091, 0.3225], ["O", 0.8712, 0.5562, 0.8395], ["O", 0.0327, 0.9578, 0.4115], ["Ba", 0.191, 0.2034, 0.423], ["Ba", 0.8061, 0.9287, 0.7798], ["O", 0.8825, 0.6209, 0.2882], ["O", 0.1656, 0.4654, 0.7733], ["O", 0.5397, 0.7003, 0.7771], ["O", 0.5886, 0.7424, 0.3559], ["O", 0.4952, 0.6973, 0.5371], ["O", 0.8098, 0.6948, 0.6213], ["Ba", 0.8879, 0.3547, 0.7569], ["Ba", 0.5291, 0.2587, 0.7215], ["O", 0.1216, 0.8246, 0.5029], ["Ba", 0.8217, 0.6394, 0.3739], ["O", 0.1066, 0.8293, 0.669], ["O", 0.1393, 0.0111, 0.5901], ["O", 0.4583, 0.3123, 0.556], ["Ba", 0.6554, 0.5863, 0.5634], ["O", 0.5903, 0.9643, 0.7702], ["Ba", 0.83, 0.9948, 0.389], ["O", 0.2033, 0.6686, 0.6056], ["Ba", 0.4009, 0.2968, 0.8351], ["Ba", 0.0689, 0.9713, 0.3194], ["O", 0.229, 0.2784, 0.5993], ["Ba", 0.1587, 0.9388, 0.7593], ["O", 0.6087, 0.479, 0.8732], ["Ba", 0.3789, 0.6296, 0.2292], ["O", 0.908, 0.9709, 0.5612], ["O", 0.3606, 0.5272, 0.8421], ["Ba", 0.2677, 0.2255, 0.2328], ["O", 0.1121, 0.473, 0.5071], ["O", 0.4086, 0.8643, 0.6927], ["Ba", 0.6756, 0.4299, 0.2742], ["Ba", 0.5975, 0.6853, 0.8629], ["O", 0.4752, 0.1894, 0.251], ["Ba", 0.5613, 0.3786, 0.446], ["O", 0.3784, 0.6212, 0.7088], ["Ba", 0.8278, 0.5208, 0.6683], ["O", 0.7241, 0.9689, 0.4702], ["O", 0.9959, 0.1355, 0.6352], ["O", 0.387, 0.4529, 0.4412], ["O", 0.6158, 0.6191, 0.2722], ["Ba", 0.4111, 0.481, 0.338], ["Ba", 0.415, 0.9659, 0.8287], ["Ba", 0.6587, 0.2602, 0.5856], ["O", 0.9207, 0.3326, 0.8432], ["O", 0.3797, 0.1124, 0.7799], ["O", 0.7485, 0.2988, 0.4563], ["Ba", 0.0572, 0.2426, 0.8276], ["O", 0.9858, 0.6329, 0.7575], ["Ta", 0.8379, 0.6262, 0.7842], ["Ta", 0.0675, 0.1108, 0.5803], ["O", 0.8632, 0.346, 0.2733], ["Ba", 0.5887, 0.5983, 0.7041], ["O", 0.2596, 0.5644, 0.3379], ["Ta", 0.3455, 0.5519, 0.7787], ["O", 0.8431, 0.119, 0.3222], ["O", 0.0379, 0.0231, 0.7974], ["Ba", 0.5593, 0.0533, 0.4574], ["Ba", 0.017, 0.4088, 0.595], ["Ba", 0.076, 0.2969, 0.3101], ["O", 0.4377, 0.9895, 0.5529], ["O", 0.0205, 0.4298, 0.6801], ["Ta", 0.6769, 0.7814, 0.2952], ["O", 0.2368, 0.7085, 0.2396], ["Ba", 0.086, 0.618, 0.3037], ["O", 0.6262, 0.8377, 0.6919], ["O", 0.3428, 0.7299, 0.7811], ["O", 0.3843, 0.1409, 0.4379], ["O", 0.9268, 0.1732, 0.7416], ["Ba", 0.3024, 0.0719, 0.5202], ["O", 0.4307, 0.4983, 0.6183], ["O", 0.8262, 0.8267, 0.3318], ["H", 0.506, 0.1928, 0.2199], ["H", 0.8929, 0.3905, 0.2443], ["H", 0.9495, 0.0332, 0.2448], ["H", 0.0678, 0.9898, 0.2192], ["H", 0.4943, 0.1678, 0.9073], ["H", 0.7846, 0.9936, 0.8913], ["H", 0.2054, 0.2047, 0.916], ["H", 0.6952, 0.5305, 0.8627]]}, "structure_after_r2scan": {"lattice_angstrom": [[12.271, 0.0, 0.0], [-6.135, 10.627, 0.0], [0.0, 0.0, 28.822]], "sites_fractional": [["Mo", 0.2499, 0.7477, 0.0538], ["Te", 0.919, 0.4158, 0.9918], ["Te", 0.9187, 0.4155, 0.1161], ["Mo", 0.4189, 0.0802, 0.0536], ["Te", 0.0841, 0.7475, 0.9906], ["Te", 0.0839, 0.7481, 0.1167], ["Mo", 0.2514, 0.249, 0.0528], ["Te", 0.9176, 0.916, 0.9912], ["Te", 0.9179, 0.9168, 0.1149], ["Mo", 0.4168, 0.5793, 0.0531], ["Te", 0.0845, 0.2493, 0.9904], ["Te", 0.0853, 0.2483, 0.116], ["Mo", 0.5854, 0.916, 0.0534], ["Te", 0.2509, 0.5817, 0.991], ["Te", 0.2511, 0.5812, 0.1158], ["Mo", 0.5808, 0.4139, 0.0527], ["Te", 0.2517, 0.0799, 0.9911], ["Te", 0.2509, 0.0804, 0.1147], ["Mo", 0.751, 0.7486, 0.0529], ["Te", 0.4167, 0.4142, 0.9893], ["Te", 0.4161, 0.4137, 0.116], ["Mo", 0.9183, 0.0838, 0.053], ["Te", 0.5837, 0.7484, 0.9914], ["Te", 0.5841, 0.7475, 0.1156], ["Mo", 0.7512, 0.2484, 0.0538], ["Te", 0.4173, 0.9136, 0.991], ["Te", 0.4184, 0.9137, 0.116], ["Mo", 0.9187, 0.5826, 0.0535], ["Te", 0.5841, 0.2486, 0.992], ["Te", 0.584, 0.2486, 0.1158], ["Mo", 0.0832, 0.9127, 0.0533], ["Te", 0.7507, 0.581, 0.9903], ["Te", 0.7481, 0.5785, 0.1137], ["Mo", 0.0855, 0.4145, 0.0536], ["Te", 0.7509, 0.0827, 0.9906], ["Te", 0.7521, 0.0825, 0.1157], ["O", 0.7968, 0.7109, 0.8258], ["O", 0.1559, 0.8229, 0.8365], ["Ba", 0.7875, 0.0918, 0.6665], ["O", 0.6049, 0.3878, 0.3574], ["O", 0.999, 0.1142, 0.2384], ["O", 0.0137, 0.266, 0.4041], ["O", 0.6795, 0.4496, 0.7615], ["Ba", 0.0881, 0.5897, 0.8348], ["Ba", 0.1623, 0.6431, 0.7053], ["O", 0.18, 0.1571, 0.8838], ["Ba", 0.9253, 0.8589, 0.4926], ["O", 0.7953, 0.8753, 0.2585], ["O", 0.8156, 0.7027, 0.7333], ["O", 0.0031, 0.6062, 0.3984], ["Ba", 0.8956, 0.5144, 0.485], ["O", 0.7931, 0.1676, 0.5702], ["Ba", 0.3113, 0.9376, 0.6363], ["Ba", 0.9163, 0.8661, 0.6655], ["O", 0.7046, 0.2411, 0.6753], ["O", 0.3565, 0.4026, 0.7603], ["O", 0.7473, 0.6177, 0.4751], ["Ba", 0.1535, 0.3168, 0.6963], ["O", 0.5522, 0.0607, 0.3706], ["O", 0.0751, 0.9273, 0.2229], ["Ba", 0.662, 0.9339, 0.5539], ["Ba", 0.1673, 0.8416, 0.4162], ["O", 0.2059, 0.1829, 0.3303], ["O", 0.366, 0.7727, 0.4354], ["Ba", 0.4008, 0.1336, 0.3471], ["Ba", 0.538, 0.7029, 0.4481], ["Ba", 0.0255, 0.7191, 0.5873], ["Ba", 0.2738, 0.9122, 0.2356], ["O", 0.0591, 0.1348, 0.5118], ["Ba", 0.9024, 0.2234, 0.4894], ["Ba", 0.7646, 0.2643, 0.3673], ["Ba", 0.7436, 0.063, 0.2527], ["O", 0.5711, 0.4022, 0.6405], ["Ta", 0.4872, 0.7982, 0.7373], ["O", 0.8548, 0.4731, 0.5752], ["Ba", 0.4109, 0.8208, 0.3473], ["Ba", 0.0072, 0.8934, 0.8711], ["Ba", 0.4118, 0.6776, 0.6264], ["Ba", 0.1584, 0.5124, 0.4156], ["Ta", 0.4055, 0.3149, 0.6109], ["O", 0.2829, 0.4018, 0.257], ["O", 0.7739, 0.9038, 0.8755], ["Ba", 0.2828, 0.7349, 0.5211], ["Ba", 0.2902, 0.4252, 0.5226], ["O", 0.5615, 0.8415, 0.2779], ["Ba", 0.7446, 0.3203, 0.8791], ["O", 0.4995, 0.1448, 0.879], ["O", 0.3614, 0.1693, 0.6463], ["Ba", 0.8477, 0.7291, 0.2216], ["O", 0.2208, 0.888, 0.3208], ["O", 0.8525, 0.5292, 0.8421], ["O", 0.0183, 0.9396, 0.4116], ["Ba", 0.175, 0.1863, 0.4226], ["Ba", 0.789, 0.9008, 0.7792], ["O", 0.8687, 0.6369, 0.291], ["O", 0.154, 0.4543, 0.7734], ["O", 0.5266, 0.6774, 0.7797], ["O", 0.5369, 0.6998, 0.3542], ["O", 0.4779, 0.6648, 0.537], ["O", 0.8078, 0.6795, 0.6209], ["Ba", 0.8782, 0.3313, 0.753], ["Ba", 0.5186, 0.2306, 0.717], ["O", 0.1095, 0.8082, 0.5027], ["Ba", 0.8043, 0.6286, 0.3804], ["O", 0.0932, 0.8106, 0.6709], ["O", 0.1008, 0.973, 0.5863], ["O", 0.4774, 0.3259, 0.5502], ["Ba", 0.6516, 0.581, 0.5616], ["O", 0.5795, 0.9399, 0.7737], ["Ba", 0.8344, 0.008, 0.3961], ["O", 0.206, 0.6651, 0.6074], ["Ba", 0.3952, 0.2762, 0.8337], ["Ba", 0.0254, 0.9438, 0.3184], ["O", 0.2344, 0.2317, 0.5799], ["Ba", 0.1432, 0.9145, 0.7586], ["O", 0.5972, 0.4521, 0.8805], ["Ba", 0.3536, 0.619, 0.2412], ["O", 0.8745, 0.9531, 0.572], ["O", 0.3436, 0.512, 0.8456], ["Ba", 0.2456, 0.2073, 0.2358], ["O", 0.1018, 0.4651, 0.5055], ["O", 0.4043, 0.8488, 0.6935], ["Ba", 0.6631, 0.4263, 0.2763], ["Ba", 0.5868, 0.6595, 0.865], ["O", 0.4597, 0.1835, 0.2518], ["Ba", 0.5444, 0.3613, 0.4499], ["O", 0.3674, 0.6034, 0.7106], ["Ba", 0.8188, 0.5098, 0.6693], ["O", 0.7021, 0.9549, 0.4702], ["O", 0.0153, 0.164, 0.629], ["O", 0.3704, 0.436, 0.4373], ["O", 0.6047, 0.6125, 0.2732], ["Ba", 0.3953, 0.4621, 0.3403], ["Ba", 0.4004, 0.9422, 0.8276], ["Ba", 0.6521, 0.2517, 0.5858], ["O", 0.911, 0.3061, 0.8413], ["O", 0.3681, 0.094, 0.7783], ["O", 0.7298, 0.2877, 0.4563], ["Ba", 0.0546, 0.2244, 0.8215], ["O", 0.9656, 0.6014, 0.759], ["Ta", 0.8193, 0.5983, 0.7855], ["Ta", 0.0467, 0.0899, 0.5768], ["O", 0.8465, 0.3514, 0.2762], ["Ba", 0.5694, 0.5694, 0.7069], ["O", 0.2351, 0.5527, 0.3304], ["Ta", 0.3338, 0.5384, 0.7821], ["O", 0.8307, 0.1148, 0.3254], ["O", 0.023, 0.9995, 0.798], ["Ba", 0.5383, 0.0399, 0.4572], ["Ba", 0.0108, 0.3975, 0.5949], ["Ba", 0.0615, 0.291, 0.31], ["O", 0.4315, 0.975, 0.5508], ["O", 0.0122, 0.4205, 0.6793], ["Ta", 0.6562, 0.7671, 0.3022], ["O", 0.2048, 0.696, 0.2323], ["Ba", 0.0634, 0.6156, 0.3037], ["O", 0.6202, 0.8161, 0.6949], ["O", 0.3325, 0.7132, 0.7821], ["O", 0.3624, 0.125, 0.4395], ["O", 0.9288, 0.1556, 0.7376], ["Ba", 0.2909, 0.0642, 0.5253], ["O", 0.3776, 0.4495, 0.6259], ["O", 0.7858, 0.8138, 0.3483], ["H", 0.4962, 0.1899, 0.2215], ["H", 0.8799, 0.3819, 0.2456], ["H", 0.9316, 0.0276, 0.2434], ["H", 0.0414, 0.9822, 0.2157], ["H", 0.4645, 0.142, 0.9092], ["H", 0.7658, 0.9723, 0.8878], ["H", 0.195, 0.2087, 0.9109], ["H", 0.6845, 0.5014, 0.8704]]}, "definitions": "The barrier for holes is the channel's valence edge less the insulator's, and that for electrons is the insulator's conduction edge less the channel's. By our own rule, the glass's valence edge passes over one filled level for every 20 anions, which in oxides usually puts it 0.2 to 0.7 eV under the highest, and with nitrogen can put it further. Its conduction edge passes over up to as many empty levels that are spread over fewer than ten atoms.", "notes_on_the_results": {"why_null": "Most of this design's stacks have no gap, so charge can cross their interfaces and pin the line-up. The mean barriers are left null, as are those of each stack with no gap."}, "run_times": ["r²SCAN and HSE06 on the channel in our DFT code, 2 runs (3 to 12 atoms): 17 to 235 s each on 16 vCPUs (AMD EPYC, Intel Xeon).", "melt, quench and vibrations of the glass with PET-MAD, 6 runs (90 atoms): 777 to 863 s each on 4 vCPUs (Intel Xeon).", "r²SCAN relaxation of the glass in our DFT code, 6 runs (90 atoms): 375 to 624 s each on 16 vCPUs (AMD EPYC).", "levels of the glass in our DFT code, once with HSE06 and twice with dielectric-dependent PBE0, 6 runs (90 atoms): 369 to 792 s each on 16 vCPUs (AMD EPYC, Intel Xeon).", "melt and quench of the film with PET-MAD, 16 runs (135 atoms): 1,082 to 2,100 s each on 4 vCPUs (AMD EPYC, Intel Xeon).", "relaxation of the sheet on the film with PET-MAD and D3, 16 runs (171 atoms): 198 to 643 s each on 4 vCPUs (AMD EPYC, Intel Xeon).", "r²SCAN+rVV10 relaxation of the stack in our DFT code, 16 runs (171 atoms): 162 to 581 s each on 16 vCPUs (AMD EPYC, Intel Xeon)."]}